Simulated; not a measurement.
{"formula": "CsErZnSe3", "space_group": "Cmcm", "property": "relaxed structure and ground state", "method": {"name": "B3LYP", "program": "our DFT code", "in_general": "The crystal is relaxed with density functional theory in our DFT code, a plane-wave PAW code, using B3LYP, a hybrid functional that was fitted to molecules, with a fifth of exact exchange, with spin. DFT starts from a learned potential's guess (PET-MAD or PET-OMat) where that lies near the starting structure, and from the starting structure too where the guess goes far. A few collinear magnetic orders are tried wherever a moment survives, and the relaxation keeps the starting symmetry unless such an order lowers it. All this is at 0 K, for perfectly ordered crystals, without zero-point energy, spin–orbit coupling, a Hubbard U or long-range dispersion forces. Here r²SCAN relaxes each crystal first and searches its magnetic orders. B3LYP then relaxes it again on a coarser k-mesh, and its energy is corrected to the usual mesh by the change that r²SCAN shows between the two. In HSE06, where we tested it, that leaves an error of about 2 meV per atom in an insulator, and up to 20 in a metal. Where both functionals give a crystal no moments and a gap of over 0.15 eV, and r²SCAN shows that the coarser mesh displaces its structure, that is corrected in the same way.", "caveats": ["Holding 4f in the core can leave false steps in formation energy against La and Lu, which keep it in the valence. We haven't measured them in B3LYP. A frozen 4f shell overstates the lanthanides' contraction. In our r²SCAN tests against measured cells, insulators' volumes were typically 2% too large with Pr or Nd and 1 to 2% too small with Dy to Tm, against 0.5% too large with Y, La or Lu.", "Our PAW files hold the 4f electrons of Er in the core, as those of a trivalent ion, so its 4f moments and levels are left out unless a method treats that shell by name."]}, "notes": ["Er is calculated as trivalent, with its 4f electrons held in the core, so their moment and levels are left out. Its PAW file is pslibrary's, regenerated by Quantum ESPRESSO 7.5's atomic code with an added f projector that was set by agreement with VASP.", "Holding 4f in the core can leave false steps in formation energy against La and Lu, which keep it in the valence. We haven't measured them in B3LYP. A frozen 4f shell overstates the lanthanides' contraction. In our r²SCAN tests against measured cells, insulators' volumes were typically 2% too large with Pr or Nd and 1 to 2% too small with Dy to Tm, against 0.5% too large with Y, La or Lu."], "values": {"volume_Å3_per_atom": 32.16, "density_g_per_cm3": 5.19, "band_gap_eV": 3.43, "least_direct_gap_eV": 3.43, "magnetic_order_without_4f_moments": "none"}, "structure": {"cell": {"a": 4.22, "b": 16.494, "c": 11.089}, "sites": [["Cs", "4c", 0, 0.2575, 0.25], ["Er", "4a", 0, 0, 0], ["Zn", "4c", 0, 0.5379, 0.25], ["Se", "4c", 0, 0.9467, 0.25], ["Se", "8f", 0, 0.3875, 0.5586]], "relaxed_in": "B3LYP", "starting_structure": "a measured one from the Crystallography Open Database", "before_relaxation": {"space_group": "Cmcm", "cell": {"a": 4.117, "b": 15.816, "c": 10.857}, "sites": [["Cs", "4c", 0, 0.2589, 0.25], ["Er", "4a", 0, 0, 0], ["Zn", "4c", 0, 0.5405, 0.25], ["Se", "4c", 0, 0.9456, 0.25], ["Se", "8f", 0, 0.3819, 0.5566]]}}, "measured": ["Measured at 153 K: a = 4.117 Å, b = 15.816 Å and c = 10.857 Å (Mitchell et al., Inorganic Chemistry, 2002; COD 4317674). The relaxed volume is 9.2% larger. In the measured cell, the relaxed fractional coordinates put every atom within 0.10 Å of its measured place."], "notes_on_the_results": {"notes": ["Relaxed CsErZnSe₃: space group Cmcm, 12 atoms in the primitive cell, 32.16 Å³ per atom, 5.19 g/cm³", "Neighbours: Cs has 8 Se (2 at 3.77, 4 at 3.83 and 2 at 4.04 Å). Er has 6 Se (4 at 2.88 and 2 at 2.91 Å) [ErSe₆ octahedron, angles 86 to 94°]. Zn has 4 Se (2 at 2.45 and 2 at 2.59 Å) [ZnSe₄ tetrahedron, angles 107 to 120°]. Se1 has 2 Zn at 2.59 Å (109° apart), 2 Er at 2.91 Å and 2 Cs at 3.77 Å. Se2 has 1 Zn at 2.45 Å, 2 Er at 2.88 Å and 3 Cs (2 at 3.83 and 1 at 4.04 Å). The shortest Er–Zn distance is 3.54 Å.", "Formation energy: −1.651 eV per atom, from bcc Cs (space group Im-3m), hcp Er (space group P6_3/mmc), hcp Zn (space group P6_3/mmc) and trigonal Se (space group P3_121).", "Magnetism: no moments. Er's 4f moment is left out, since its 4f electrons are held in the core.", "r²SCAN had relaxed the crystal to 30.02 Å³ per atom.", "Band gap (B3LYP): 3.43 eV, direct, at Γ. On this structure r²SCAN's gap is 2.66 eV, and direct."]}, "run_times": {"this_calculation": ["The learned potential PET-OMat, first guess at the structure, which DFT may not use (12 atoms): 10 s on 4 vCPUs (AMD EPYC).", "Our DFT code, r²SCAN single point, 4 runs (12 atoms): from 11 s (20 k-points) to 40 s (48 k-points, spin-polarised) on 4 vCPUs (Intel Xeon), summing to 1.7 min.", "Our DFT code, r²SCAN relaxation (12 atoms, 48 k-points, 5 steps): 34 s on 4 vCPUs (Intel Xeon).", "Our DFT code, B3LYP relaxation (12 atoms, 20 k-points, 6 steps): 5.8 min on 16 vCPUs (AMD EPYC).", "Our DFT code, r²SCAN single point with band energies (12 atoms, 24 k-points, bands at 49 k-points): 7 s on 16 vCPUs (AMD EPYC).", "Our DFT code, r²SCAN single point with band energies (12 atoms, 24 k-points, bands at 4 k-points): 14 s on 4 vCPUs (Intel Xeon).", "Our DFT code, B3LYP single point with band energies (12 atoms, 24 k-points, bands at 1 k-point): 67 s on 16 vCPUs (AMD EPYC).", "Together these used 2.1 vCPU-hours."]}}